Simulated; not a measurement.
{"formula": "Ba3Ti2O7", "space_group": "I4/mmm", "property": "dielectric response", "method": {"name": "r²SCAN perturbation theory, at 0 K", "program": "dft", "known_error": "In our tests against measurements, in r²SCAN, electronic permittivities over 5, in transition metals' compounds, were typically 16% too high (12 crystals)."}, "notes": ["The indices and the reflectance, at normal incidence, hold well below the gap and above the vibrations, and the polarisability is by Clausius and Mossotti's relation. A single permittivity is a mean over directions, and the single index and the reflectance follow from the mean electronic permittivity. The principal indices are listed lowest first, and the birefringence is their spread.", "Tensors have x along a and y in the plane of a and b, and a Born tensor is that of the atom at its site's listed position, with a row for each direction of the field. An element's sites are numbered in the structure's order.", "The listed frequencies are harmonic, at Γ and transverse, with each degenerate set given once, and a negative one is imaginary. Stability away from Γ wasn't calculated.", "The remaining notes are on the crystal's structure and ground state.", "The gap in r²SCAN is typically 20 to 30% too narrow, by our tests."], "caution": "Some of these results are doubtful; see the notes after them.", "values": {"static_permittivity": null, "electronic_permittivity": 5.15, "ionic_permittivity": null, "refractive_index": 2.27, "principal_refractive_indices": [2.23, 2.287, 2.287], "birefringence": 0.057, "reflectance_below_the_gap": 0.151, "electronic_polarisability_Å3_per_formula_unit": 23.7, "static_permittivity_tensor": null, "electronic_permittivity_tensor": [[5.23, 0, 0], [0, 5.23, 0], [0, 0, 4.97]], "born_charges_e": [{"site": "Ba1", "mean": 2.63, "tensor": [[2.78, 0, 0], [0, 2.78, 0], [0, 0, 2.33]]}, {"site": "Ba2", "mean": 2.79, "tensor": [[2.67, 0, 0], [0, 2.67, 0], [0, 0, 3.03]]}, {"site": "Ti", "mean": 6.41, "tensor": [[6.81, 0, 0], [0, 6.81, 0], [0, 0, 5.62]]}, {"site": "O1", "mean": -2.99, "tensor": [[-2.15, 0, 0], [0, -2.15, 0], [0, 0, -4.68]]}, {"site": "O2", "mean": -2.83, "tensor": [[-2.22, 0, 0], [0, -2.22, 0], [0, 0, -4.04]]}, {"site": "O3", "mean": -3.1, "tensor": [[-5.4, 0, 0], [0, -2.17, 0], [0, 0, -1.72]]}], "infrared_active_frequencies_cm-1": [-166, 100, 140, 172, 182, 265, 304, 319, 466, 471, 608], "permittivity_that_each_adds": null, "other_optical_frequencies_cm-1": [-142, 83, 128, 181, 237, 279, 320, 337, 457, 470, 600], "highest_polar_longitudinal_frequency_cm-1": 643}, "structure": {"cell": {"a": 4.004, "c": 21.34}, "sites": [["Ba", "2a", 0, 0, 0], ["Ba", "4e", 0, 0, 0.1833], ["Ti", "4e", 0, 0, 0.405], ["O", "2b", 0, 0, 0.5], ["O", "4e", 0, 0, 0.3142], ["O", "8g", 0, 0.5, 0.0945]], "relaxed_in": "r²SCAN", "starting_structure": "a calculated one from the Alexandria database"}, "ground_state": {"method": "r²SCAN", "program": "dft", "energy_above_hull_meV_per_atom": 7, "magnetic_order": "none"}, "notes_on_the_results": {"notes": ["The static permittivity is too unsure to count as a result. A vibration at Γ is imaginary, at 166i cm⁻¹, so in r²SCAN the crystal would distort, unless zero-point motion or heat holds it. The ions' response holds only at a minimum. Moving the atoms along the vibration at 166i cm⁻¹ would lower the space group to Imm2 or Fmm2, or further, depending on how its components are combined. From the electrons and the real vibrations alone, the static permittivity would be 9.04 in the plane of a and b and 30.0 along c, with a mean of 16.0. That leaves out a polar vibration that came out imaginary or at zero, so a real crystal's value may be far higher for a field along that vibration's dipole.", "The lowest optical vibration's kinetic energy is 52% O and 48% Ti, and the highest one's 99% O.", "By site, the lowest vibration's kinetic energy is 48% Ti and 39% O3.", "The structure's symmetry forbids piezoelectricity."]}, "run_times": {"this_property": ["r²SCAN DFPT Γ-point phonons, permittivity and Born charges with their ground state (12 atoms, 100 k-points, further k-points of its own for the field's response): 22 s on 16 vCPUs (AMD EPYC)."]}}